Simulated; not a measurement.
{"formula": "La14AlSn", "space_group": "P4/mmm", "property": "Bader charges", "method": {"name": "r²SCAN, with Bader's analysis of the density", "program": "our DFT code", "known_error": "In our tests on over 100 crystals, our DFT code's and VASP's mean charges of an element differed by 0.01 e in the median, and by about 0.3 e at most, in perchlorates, where our DFT code's match a calculation with all the electrons."}, "notes": ["Sites are numbered by element in the order of the structure's list, and are given only where an element's atoms differ by 0.05 e or more.", "A Bader charge is not an oxidation state: in a salt it's usually smaller, and in an alloy it also counts how the atoms share the space.", "Our own script averages the atoms' charges, and gives any maximum of the density on a bond between two like atoms of a non-metal or metalloid to those atoms.", "The values leave out spin–orbit coupling."], "caution": "Some of these results are doubtful; see the notes after them.", "values": {"mean_charges_e": null}, "structure": {"cell": {"a": 7.279, "c": 10.428}, "sites": [["La", "1a", 0, 0, 0], ["La", "1c", 0.5, 0.5, 0], ["La", "2e", 0, 0.5, 0.5], ["La", "2f", 0, 0.5, 0], ["La", "8r", 0.2474, 0.2474, 0.2616], ["Al", "1b", 0, 0, 0.5], ["Sn", "1d", 0.5, 0.5, 0.5]], "relaxed_in": "r²SCAN", "starting_structure": "a calculated one from the Alexandria database"}, "ground_state": {"method": "r²SCAN", "program": "our DFT code", "energy_above_hull_meV_per_atom": 28, "magnetic_order": "antiferromagnetic"}, "notes_on_the_results": {"notes": ["A run for this analysis departs from the ground state's: a moment differs by 0.41 μB. So one of the two isn't converged, or they are in different states. For that reason its figures, which follow, don't count as the crystal's values.", "Bader charges, in e, as each element's mean: La +0.24, Al −1.59 and Sn −1.82.", "Where an element's atoms differ, their charges by site are: La1 −0.21, La2 −0.13, La3 +0.46, La4 +0.04 and La5 +0.34.", "The atoms' regions have mean volumes, in Å³, of: La 33.7, Al 38.3 and Sn 43.0.", "The remaining notes are on the crystal's structure and ground state.", "Only some starts reach its moments, and DFT often gives such a metal moments that the real one lacks, so this one's may not be real.", "Against the structure on which the magnetic orders were first compared, the lowest one's relaxation strains the crystal by up to 2.1%."]}, "run_times": {"this_property": ["Our DFT code, r²SCAN single point with Bader charges (32 atoms, 196 k-points, spin-polarised): 6.7 min on 16 vCPUs (AMD EPYC).", "Our DFT code, r²SCAN single point with Bader charges (32 atoms, 196 k-points, spin-polarised): 4.0 min on 32 vCPUs (AMD EPYC).", "Together these used 3.9 vCPU-hours."]}}